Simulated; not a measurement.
{"property": "binding of a point defect to a dislocation", "host": "Si", "host_structure": "diamond-cubic", "dislocation": "perfect 60° dislocation", "burgers_vector": "1/2⟨110⟩, 3.85 Å long", "line": "⟨110⟩", "glide_plane": "{111}", "form": "glide set, with a 5/7 ring and its core atoms paired along the line (rings as seen along the line)", "defect": "Ru in place of Si", "series": ["Substitutes for Si, and its vacancy, at the perfect 60° dislocation (glide set) in Si, by defect", "Ru in place of Si at the dislocations of Si, by dislocation", "Substitutional Ru at the perfect 60° dislocation (glide set) in diamond-cubic elements, by host"], "definition": "The defect's energy in the perfect crystal less that at its best place found at the core, each over the same cell without it, so that a positive value means attraction. The defect is defined by the atoms added and removed, and may take any shape. The main value has the Fermi level at the middle of each method's own gap, and on each side the charge that HSE06 makes stable there, among those found. The cores' own bands keep their filling.", "cell": "A periodic cell of 576 atoms, 15.4 Å long along the line, has two straight dislocations of opposite sign. Each lies 18 Å from the nearest other, and the cell was strained to cancel its mean stress, except along the line. They were begun undissociated, and the cell is too small for widely split partials. One dislocation takes the defect.", "method": "Plane-wave PAW DFT in our DFT code, at 0 K, with no vibrations or spin–orbit coupling. Every run has a cutoff of 330 eV (the middle of its fade, and below the program's default for many elements) and Gaussian smearing of 0.01 eV. r²SCAN relaxed the structures, at its own lattice. The values in HSE06 and a dielectric-dependent r²SCAN hybrid (8.5% exact exchange, which is 1/ε∞ in r²SCAN) are single points on those. Each supercell's energy follows our DFT code's search for lower electronic states, magnetic ones included. The reference is a perfect supercell of 576 atoms with the same length along the line. Forces are under 0.02 eV/Å, at the k-point (¼, ¼, ¼). Charged cells have Kumagai and Oba's correction, with r²SCAN's static permittivity (a mean of 11.7), and the two cells are aligned by the potential at the atoms farthest from the cores. A charge counts only where our own test finds its carriers bound to the defect, and not spread through the cell or along a core. A carrier that only a hybrid's own relaxation would trap is missed.", "search": "At the core the learned potential PET-MAD made 79 relaxations, from unlike sites and from random leaps. At each charge of the main search another learned potential relaxed 59 starts. DFT relaxed 19 structures: the lowest of those and some sites picked for their strain or bonding, and at other charges its own lowest and some with a bond opened. The perfect crystal was searched likewise, with 4 in DFT.", "known_errors": "This kind of calculation missed its small check against measurements. In Si, r²SCAN binds neutral O 44% and neutral B 90% more strongly than measured, and neutral Au 53% more weakly, though measurements average over sites. A weaker check of sites, mostly against images of nitride alloys, passed with 9 of 10: in eight cases in GaN, AlN and diamond (four from one experiment) r²SCAN puts the solute on the observed side of the core, as its size alone would, and in GaN it picks the dislocation that gathers more Al, but not the one that gathers more Mg. Binding energies in other hosts, and the charge levels, are unchecked. In 15 repeats, a cell with 1.8 times the atoms changed r²SCAN's binding by 0.025 eV (3%) on average, and by up to 0.08 eV (20%) for a charged dopant in GaAs. In 5, a longer line changed it by 0.016 eV (1%) on average. In 29 random cases, two searches from different seeds, one twice as wide and neither with exchanges of atoms, gave main values within 0.05 eV in 25. For a vacancy and an interstitial in SiC they differed by 0.6 and 0.7 eV (19 and 66%). In 6 cases the energy at some charge differed by over 0.1 eV, so the other charges and the levels are less sure. On 67 bindings in 14 semiconductors, r²SCAN in VASP differed by 0.024 eV (2%) on average, and at most by 0.18 eV (43%), for Cu in InP. That leaves out five in which VASP ended in another spin state, and those in which it gave no value. In 58 tests of r²SCAN, PBEsol and RPBE on small cells, these settings gave forces within 0.5% of those at 600 eV with the default cores.", "doubts": ["Some of these results are doubtful; see the notes after them."], "charge": {"at_the_core": 0, "in_the_perfect_crystal": 0}, "binding_energy_eV": {"r²SCAN": 0.65, "HSE06": 0.85, "dielectric-dependent r²SCAN hybrid": 0.69}, "agreement": "All find attraction. They span 0.20 eV, or 27% of their mean size.", "by_charge": {"+2": {"r²SCAN at the core": "leaves holes in a band", "r²SCAN in the perfect crystal": "leaves holes in a band"}, "0": {"r²SCAN at the core": "5 Si at 2.27–2.51 Å, 0.0 μB", "r²SCAN in the perfect crystal": "4 Si at 2.31 Å, 0.0 μB", "binding_eV": {"r²SCAN": 0.65, "HSE06": 0.85}}, "−1": {"r²SCAN at the core": "5 Si at 2.24–2.67 Å, 1.0 μB, but not stable while the clean core is neutral, so the core itself may hold these carriers", "r²SCAN in the perfect crystal": "not calculated"}, "−2": {"r²SCAN at the core": "5 Si at 2.25–2.58 Å, 0.0 μB, but not stable while the clean core is neutral, so the core itself may hold these carriers", "r²SCAN in the perfect crystal": "leaves electrons in a band"}}, "charge_levels": {"about": "Transitions between the charges that count, in eV above the perfect crystal's valence edge, so with no shallow, hydrogen-like ones. HSE06 has only the charges that r²SCAN makes stable in or near its gap, at the core or in the crystal. The core's are given only within the window in which the clean core stays neutral, as judged by the clean array's bands and by opening a bond to trap two carriers.", "r²SCAN": {"crystal's_gap": 0.77, "in_the_perfect_crystal": "none found", "window": [0.21, 0.34], "at_the_core": "none found", "binding_eV_with_the_Fermi_level_at_the_window's_ends": [0.65, 0.65]}, "HSE06": {"crystal's_gap": 1.15, "in_the_perfect_crystal": "none found", "window": [0.23, 0.73], "at_the_core": "none found", "binding_eV_with_the_Fermi_level_at_the_window's_ends": [0.85, 0.85]}}, "by_place": {"about": "r²SCAN's binding at each unlike place that it relaxed, with the charge 0 there and in the perfect crystal.", "columns": ["x from the core's middle (Å)", "y", "the clean site's volume (% over the crystal's)", "nearest atoms", "binding (eV)"], "rows": [[-1.4, 3.7, -5.9, "5 Si at 2.27–2.51 Å", 0.65], [0.0, 0.1, 1.1, "6 Si at 2.35–2.60 Å", 0.37], [-1.0, 1.1, 2.6, "7 Si at 2.31–2.78 Å", 0.29], [-2.2, -0.4, 5.7, "5 Si at 2.24–2.69 Å", 0.24], [-1.9, 3.4, -9.1, "4 Si at 2.27–2.28 Å", 0.18], [2.4, -0.6, 4.5, "4 Si at 2.28–2.38 Å", 0.13], [-9.8, 8.7, 0.2, "4 Si at 2.31–2.32 Å", 0.04, "between the dislocations"], [-0.5, -3.7, 15.1, "4 Si at 2.30–2.46 Å", -0.15]]}, "structures_in_r²SCAN": {"about": "Of the main states. Atoms are given in Å from the guest, with z along the line, and at the core y normal to {111}. The crystal's nearest neighbours are 2.36 Å apart. A Löwdin charge depends on its basis, and suits only a comparison of the two places.", "clean_core": {"period_ang": 7.7, "in_7.70_ang_of_line": {"rings_of_3_4_5_or_7_atoms": {"5": 5, "7": 6}, "atoms_without_their_four_usual_neighbours": {}}, "shortest_and_longest_bonds_ang": {"Si–Si": [2.28, 2.54]}, "least_and_greatest_bond_angle_deg": [91, 138]}, "at_the_core": {"ang_from_the_core's_middle": 4.0, "side": "the extra half-plane's (compressed)", "clean_site's_Voronoi_volume_percent_over_the_crystal's": -5.9, "clean_site's_neighbours": {"Si": 4}, "electron's_potential_energy_at_the_clean_site_over_the_far_atoms'_eV": 0.2, "nearest_atoms": "5 Si at 2.27–2.51 Å", "ang_off_its_site": 0.82, "host_atoms_that_moved_over_0.3_bonds": 0, "Lowdin_charge_e": 0.12, "moment_added_to_the_cell_muB": 0.0, "atoms": ["Ru 0.00 0.00 0.00", "Si -0.95 1.97 -0.63", "Si 0.38 -1.40 1.79", "Si 0.37 -0.81 -2.16", "Si -2.15 -1.08 -0.23", "Si 2.35 -0.41 0.77", "Si 1.36 2.55 -0.83", "Si 2.48 1.88 1.08", "Si -0.71 -0.26 3.49", "Si -1.88 2.75 1.38", "Si 2.52 -0.31 -2.91", "Si 3.56 -1.21 -1.08", "Si -0.77 2.03 3.29", "Si -3.68 -0.52 1.55", "Si 0.76 -3.07 -2.52", "Si -2.07 -3.50 -0.02", "Si -3.61 -0.50 -2.12", "Si -0.64 -0.20 -4.17", "Si -1.91 2.82 -2.52"]}, "in_the_perfect_crystal": {"nearest_atoms": "4 Si at 2.31 Å", "ang_off_its_site": 0.0, "host_atoms_that_moved_over_0.3_bonds": 0, "Lowdin_charge_e": 0.07, "moment_added_to_the_cell_muB": 0.0, "relaxation_volume_from_the_cell's_pressure_ang3": -2.9, "atoms": ["Ru 0.00 0.00 0.00", "Si 0.00 2.31 0.00", "Si 1.09 -0.77 1.89", "Si 1.09 -0.77 -1.89", "Si -2.18 -0.77 0.00", "Si 3.33 0.00 1.91", "Si -3.32 0.00 1.92", "Si 1.10 -3.14 1.91", "Si 2.22 3.13 0.00", "Si -1.11 3.13 1.92", "Si 3.33 0.00 -1.92", "Si -0.01 0.00 3.84", "Si -2.21 -3.14 0.00", "Si 1.10 -3.14 -1.92", "Si -1.11 3.13 -1.93", "Si -3.32 0.00 -1.93", "Si -0.01 0.00 -3.84"]}}, "notes_on_the_results": {"doubts": ["In r²SCAN the clean cell would itself take up charge at that Fermi level, so the neutral line isn't the true reference there."]}, "run_times": ["r²SCAN relaxation of the host alone in the dipole's cell, with a search for lower electronic states, in our DFT code (576 atoms): 521 s on 32 vCPUs (Intel Xeon).", "a search of a defect's sites and shapes, with the learned potential PET-MAD, 2 runs (576 atoms): 403 to 439 s each on 16 vCPUs (AMD EPYC).", "r²SCAN relaxation of the defect in the dipole's cell, with a search for lower electronic states, in our DFT code, 19 runs (576 atoms): 44 to 145 s each on one H100.", "relaxations with a learned potential, and not DFT, 7 runs (576 atoms): 5 to 20 s each on one shared H100.", "HSE06 single point of the defect in the dipole's cell, with a search for lower electronic states, in our DFT code, 2 runs (576 atoms): 57 to 60 s each on one H100.", "HSE06 single point of the host alone in the dipole's cell, with a search for lower electronic states, in our DFT code (576 atoms): 46 s on one H200.", "r²SCAN relaxation of carriers that the clean core traps, in the dipole's cell, with a search for lower electronic states, in our DFT code, 2 runs (576 atoms): 480 to 506 s each on 32 vCPUs (AMD EPYC).", "dielectric-dependent r²SCAN hybrid single point of the defect in the dipole's cell, with a search for lower electronic states, in our DFT code (576 atoms): 78 s on one H100.", "dielectric-dependent r²SCAN hybrid single point of the host alone in the dipole's cell, with a search for lower electronic states, in our DFT code (576 atoms): 60 s on one H200.", "r²SCAN relaxation of the host alone in the perfect supercell, with a search for lower electronic states, in our DFT code (576 atoms): 321 s on 32 vCPUs (AMD EPYC).", "r²SCAN relaxation of the defect in the perfect supercell, with a search for lower electronic states, in our DFT code, 4 runs (576 atoms): 43 to 57 s each on one H100.", "HSE06 single point of the defect in the perfect supercell, with a search for lower electronic states, in our DFT code (576 atoms): 58 s on one H100.", "HSE06 single point of the host alone in the perfect supercell, with a search for lower electronic states, in our DFT code (576 atoms): 47 s on one H100.", "dielectric-dependent r²SCAN hybrid single point of the defect in the perfect supercell, with a search for lower electronic states, in our DFT code (576 atoms): 72 s on one H100.", "dielectric-dependent r²SCAN hybrid single point of the host alone in the perfect supercell, with a search for lower electronic states, in our DFT code (576 atoms): 56 s on one H200."]}